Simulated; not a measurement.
{"formula": "TlBiGeS4", "space_group": "P2_1/c", "property": "orbital make-up of the electronic states", "method": {"name": "r²SCAN+rVV10, with Löwdin's projections of the states", "program": "our DFT code", "known_error": "In our tests on 61 crystals, our DFT code and VASP agreed within 0.05 eV on a centre and 1 point on a share nine times in ten, but another choice of orbitals often changes a share by 10 to 60% of itself, and typically moves a centre by 0.1 eV, or by 0.3 for an early metal's d and 0.7 for a metal's p."}, "notes": ["Our DFT code projects the states on free atoms' orbitals, made orthogonal by Löwdin's method, and our own script averages over energy, so counts and shares are approximate.", "A shell's centre is the mean energy of the middle 80% of its filled states, over all its element's atoms, and its marks are the means around their 10% and 90% points. Its count includes its share of the bonds, so a formally empty shell has one too.", "Energies are from the valence-band top, and states are counted down to −17 eV. A shell may have gaps between its marks, so its centre is a mean and needn't be a level. Weight in a distant band can pull a mark far out, and the centre too.", "The shares of the highest filled and the lowest empty state are means over any states that are degenerate with them. Those within 0.3 eV can differ, since a flatter band nearby can outweigh that state.", "The rest of the states lies in shells that aren't named, such as most elements' outer s, or in no orbital, as between the atoms.", "These states are calculated without spin–orbit coupling, which would split Bi 6p and Tl 6p.", "The remaining notes are on the crystal's structure and ground state.", "Without spin–orbit coupling, the gap in r²SCAN+rVV10 of a compound of Pb, Bi or Po can be far wider than the real one, as it is in PbTe and Bi₂Te₃.", "With spin–orbit coupling a gap in r²SCAN+rVV10 is usually too narrow, so it needn't be nearer the real one than the gap without."], "caution": "The crystal's structure or ground state is in some doubt; see the notes after the results.", "values": {"filled_shells": {"Tl 6s": {"electrons_per_atom": 1.9, "centre_eV": -3.79, "lower_mark_eV": -5.4, "upper_mark_eV": -0.6}, "Tl 6p": {"electrons_per_atom": 0.9, "centre_eV": null, "lower_mark_eV": null, "upper_mark_eV": -0.9}, "Bi 6s": {"electrons_per_atom": 2.0, "centre_eV": -9.68, "lower_mark_eV": -13.2, "upper_mark_eV": -3.0}, "Bi 6p": {"electrons_per_atom": 2.1, "centre_eV": null, "lower_mark_eV": null, "upper_mark_eV": -1.6}, "Ge 4s": {"electrons_per_atom": 1.2, "centre_eV": -9.89, "lower_mark_eV": -14.3, "upper_mark_eV": -6.4}, "Ge 4p": {"electrons_per_atom": 2.2, "centre_eV": null, "lower_mark_eV": null, "upper_mark_eV": -2.3}, "S 3p": {"electrons_per_atom": 4.6, "centre_eV": -2.06, "lower_mark_eV": -5.3, "upper_mark_eV": -0.5}}, "shares_within_0.3_eV_of_the_valence_band_top_percent": {"S 3p": 83, "Tl 6s": 8, "Bi 6s": 4, "Tl 6p": 1, "Bi 6p": 1, "Ge 4p": 1, "the rest": 2}, "shares_within_0.3_eV_of_the_conduction_band_bottom_percent": {"Bi 6p": 38, "S 3p": 27, "Ge 4s": 12, "Tl 6p": 10, "Ge 4p": 3, "the rest": 10}, "shares_of_the_highest_filled_state_percent": {"S 3p": 74, "Tl 6s": 22, "Ge 4p": 1, "the rest": 2}, "shares_of_the_lowest_empty_state_percent": {"Bi 6p": 36, "S 3p": 26, "Ge 4s": 12, "Tl 6p": 10, "Ge 4p": 4, "the rest": 12}}, "structure": {"cell": {"a": 6.574, "b": 6.707, "c": 16.991, "beta": 107.83}, "sites": [["Tl", "4e", 0.2374, 0.2454, 0.4652], ["Bi", "4e", 0.2593, 0.2107, 0.2173], ["Ge", "4e", 0.2916, 0.7314, 0.8451], ["S", "4e", 0.0825, 0.7407, 0.9244], ["S", "4e", 0.0867, 0.6782, 0.7151], ["S", "4e", 0.4739, 0.513, 0.1307], ["S", "4e", 0.4958, 0.5007, 0.3605]], "relaxed_in": "r²SCAN+rVV10", "starting_structure": "a guess, made by putting other elements into another crystal's structure, and relaxing or resizing it with learned potentials"}, "ground_state": {"method": "r²SCAN+rVV10", "program": "our DFT code", "energy_above_hull_meV_per_atom": 0, "magnetic_order": "none"}, "notes_on_the_results": {"notes": ["Part of Tl 6p lies far down, among the s bands, which pull its lower mark down to −13.2 eV, and can pull its centre too, which comes out at −4.31 eV, so neither is given as a value.", "Part of Bi 6p lies far down, among the s bands, which pull its lower mark down to −11.1 eV, and can pull its centre too, which comes out at −3.76 eV, so neither is given as a value.", "Part of Ge 4p lies far down, among the s bands, which pull its lower mark down to −12.6 eV, and can pull its centre too, which comes out at −6.40 eV, so neither is given as a value.", "The remaining notes are on the crystal's structure and ground state.", "The ground state's band edges weren't searched for again with spin–orbit coupling, so its gap with that may be too wide."]}, "run_times": {"this_property": ["Our DFT code, r²SCAN+rVV10 single point with density of states (28 atoms, 48 k-points, 324-point k-mesh for the density of states): 3.0 min on 16 vCPUs (Intel Xeon)."]}}